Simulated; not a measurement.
{"formula": "YAu4Zn", "space_group": "C2/m", "property": "relaxed structure and formation energy", "method": {"name": "r²SCAN", "program": "dft", "known_error": "On alloys and other crystals with few anions or none in our tests, it missed measured formation enthalpies by 0.05 eV per atom and volumes by 1.5% on average. Its competing phases and elements may have used any of our builds. Put on one zero, their energies agreed within 0.13 meV per atom in nine of ten, but about one magnetic run in fifty ended in another state."}, "notes": ["The values with spin–orbit coupling rest on a further run, with no atom moved. All the others leave it out.", "The hull is built from a list of measured and predicted phases of these elements, in the same method. Most of those were relaxed by a learned potential and then loosely by DFT, which in a few left the potential's cell as it was.", "In our tests the cohesive energies of 22 transition metals missed by 0.4 eV per atom on average, and a compound carries its elements' errors in proportion.", "The states at the Fermi level are averaged over about 0.1 eV.", "A label such as Au1 counts that element's sites, in the structure's order.", "The formation energy is relative to hcp Y (ferromagnetic in r²SCAN, unlike the real metal; the moments lower that metal by about 40 meV per Y atom), fcc Au and hcp Zn.", "Our list of phases has no other structure of this formula, so none was compared."], "values": {"formation_energy_eV_per_atom": -0.515, "energy_above_hull_meV_per_atom": 68, "cohesive_energy_eV_per_atom": 3.73, "band_gap_eV": 0.0, "states_at_fermi_level_per_eV_per_atom": 0.35, "unenhanced_sommerfeld_coefficient_mJ_per_K2_per_mol_of_atoms": 0.83, "density_g_per_cm3": 13.33, "volume_Å3_per_atom": 19.57, "magnetic_order": "none", "formation_energy_with_spin_orbit_eV_per_atom": -0.524, "band_gap_with_spin_orbit_eV": 0.0, "states_at_fermi_level_with_spin_orbit_per_eV_per_atom": 0.36, "dimensions_of_bonding": 3, "is_polar": false, "nearest_neighbours_Å": {"Au–Zn": 2.56, "Au–Au": 2.72, "Y–Au": 2.97}, "neighbours": {"Y": "12 Au at 2.97 to 3.41 Å", "Au1": "5 Au (1 at 2.72, 2 at 2.82 and 2 at 2.92 Å) and 4 Y (2 at 3.07 and 2 at 3.30 Å)", "Au2": "1 Zn at 2.57 Å, 6 Au (2 at 2.82, 2 at 2.86 and 2 at 2.92 Å) and 4 Y (1 at 2.97, 1 at 3.34 and 2 at 3.41 Å)", "Au3": "3 Zn (1 at 2.56, 1 at 2.66 and 1 at 2.80 Å), 4 Au at 2.81 to 2.90 Å and 2 Y at 3.02 and 3.18 Å", "Zn": "7 Au at 2.56 to 2.80 Å and 1 Zn at 2.64 Å"}, "shortest_distances_of_other_pairs_Å": {"Y–Zn": 3.69}, "lowest_mixture_of_other_formulas": [{"formula": "YAu3", "space_group": "Pmmn", "share_of_atoms": 0.667, "formation_energy_eV_per_atom": -0.759, "structure_is_from": "the Materials Project"}, {"formula": "AuZn", "space_group": "P2_13", "share_of_atoms": 0.333, "formation_energy_eV_per_atom": -0.232, "structure_is_by_analogy": true}], "energy_above_that_mixture_meV_per_atom": 68}, "structure": {"cell": {"a": 8.01, "b": 6.554, "c": 8.96, "beta": 93.29}, "sites": [["Y", "4i", 0.1855, 0, 0.7996], ["Au", "4g", 0, 0.2929, 0], ["Au", "4i", 0.2201, 0, 0.1311], ["Au", "8j", 0.1151, 0.2154, 0.3875], ["Zn", "4i", 0.3961, 0, 0.3803]], "relaxed_in": "r²SCAN", "before_relaxation": {"source": "a calculated one from the Alexandria database", "space_group": "C2/m", "cell": {"a": 8.299, "b": 6.588, "c": 8.828, "beta": 93.5}, "sites": [["Y", "4i", 0.1806, 0, 0.792], ["Au", "4g", 0, 0.2916, 0], ["Au", "4i", 0.2216, 0, 0.1261], ["Au", "8j", 0.1154, 0.2164, 0.3874], ["Zn", "4i", 0.3953, 0, 0.3795]]}}, "notes_on_the_results": {"notes": ["DFT reaches this structure both by itself and after a learned potential has taken the relaxation's first steps. No distortion of lower symmetry was looked for, except any that an order of spins or orbitals brings, so the crystal may be unstable against one.", "The AuZn in the mixture lies 10 meV per atom below a measured form, which is in space group Pm-3m (COD 1510322).", "No lower state came from starting with parallel or opposed spins."]}, "run_times": {"relaxation_and_ground_state": ["The learned potential PET-MAD, first guess at the structure, which DFT may not use (12 atoms): 13 s on 4 vCPUs (AMD EPYC).", "r²SCAN single point, 5 runs (12 atoms): from 18 s (147 k-points, light settings) to 23 s (48 k-points, spin-polarised) on 4 vCPUs (Intel Xeon), summing to 1.8 min.", "r²SCAN single point, 9 runs: from 18 s (12 atoms, 147 k-points, spin-polarised, light settings) to 47 s (24 atoms, 72 k-points, spin-polarised, light settings) on 16 vCPUs (Intel Xeon), summing to 3.9 min.", "r²SCAN relaxation, 2 runs (12 atoms): 16 s (75 k-points, 5 steps) and 36 s (192 k-points, 7 steps) on 16 vCPUs (Intel Xeon).", "r²SCAN single point with band energies (12 atoms, 216 k-points, bands at 287 k-points): 35 s on 16 vCPUs (Intel Xeon).", "r²SCAN single point with density of states (12 atoms, 108 k-points, 864-point k-mesh for the density of states): 17 s on 16 vCPUs (Intel Xeon).", "r²SCAN+SOC single point with density of states (12 atoms, 108 k-points, 864-point k-mesh for the density of states): 1.8 min on 16 vCPUs (Intel Xeon).", "Together these used 2.1 vCPU-hours."]}}